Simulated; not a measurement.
{"formula": "Cu2MnCr3O8", "space_group": "R-3m", "property": "magnetocrystalline anisotropy and orbital moments", "method": {"name": "r²SCAN with spin–orbit coupling, by second variation with a local stand-in for r²SCAN's exchange–correlation kernel in the spins' response", "program": "dft", "known_error": "On 20 ferromagnetic metals in our tests, given their measured structures and orders, it had the measured easy direction for 15 and the anisotropy constant within a factor of two for 10, but another order can reverse its sign."}, "notes": ["The finest k-mesh has 2,744 points, with 88 empty bands and a smearing of 0.1 eV.", "An element's sites are numbered as they come in the structure.", "The remaining notes are on the crystal's structure and ground state.", "r²SCAN+U can choose the wrong magnetic order, or give one to a crystal that really has none."], "caution": "The crystal's structure or ground state is in some doubt; see the notes after the results.", "values": {"anisotropy_constant_MJ_per_m3": null}, "structure": {"cell": {"a": 5.937, "c": 14.183}, "sites": [["Cu", "6c", 0, 0, 0.3738], ["Mn", "3a", 0, 0, 0], ["Cr", "9d", 0.5, 0, 0.5], ["O", "6c", 0, 0, 0.2365], ["O", "18h", 0.146, 0.854, 0.0852]], "relaxed_in": "r²SCAN+U (U = 3 eV on Cu, 1.7 eV on Mn and 1 eV on Cr)", "starting_structure": "a guess, made by putting other elements into another crystal's structure, and relaxing or resizing it with learned potentials"}, "ground_state": {"method": "r²SCAN+U", "program": "dft", "energy_above_hull_meV_per_atom": 9, "magnetic_order": "ferrimagnetic"}, "notes_on_the_results": {"notes": ["None of the figures below is given as a value, since it is an oxide or a halide that comes out as a metal, which is often false and then spoils the anisotropy.", "Spin–orbit coupling is added to the collinear state by second variation. In r²SCAN the spin moments within atomic spheres are Cu −0.32, Mn 2.73, Cr 2.39, O1 −0.05 μB. This calculation leaves out the U, so its moments and gap differ from the ground state's. The net spin moment gives μ₀M = 0.89 T. The magnetic atoms are taken to be those of Cu, Mn and Cr.", "The easy axis comes out as c. Spins at right angles to it, along a, cost 0.094 meV per magnetic atom more, so K = 0.63 MJ/m³, to within about 0.03 from the k-points and their smearing.", "Orbital moments within atomic spheres, in second variation, with the spins along c and then along a, and positive where parallel to the atom's spin: Cu 0.011 and 0.069; Mn −0.014 and −0.014; Cr −0.023 and −0.020; O1 −0.001 and −0.003 μB.", "In the calculated order, spins are parallel out to 2.97 Å, and opposed in all of the Cr–Cu pairs at 3.40 Å and in all at 3.47 Å. The real crystal's pattern can be another.", "The remaining notes are on the crystal's structure and ground state.", "The Cu ions lie on a symmetry axis and, by a rough count from the net moment, may have their d level partly filled, and no run started from a Jahn–Teller distortion that alternates from ion to ion. So r²SCAN+U could have missed a gap that needs such a distortion, or an order of the orbitals or charges.", "The ground state's Fermi level lies about 0.3 eV below a gap of about 0.4 eV, with 1 hole between them for every 14 atoms.", "The crystal comes out as a metal with its U, which suits insulators: a U favours moments, and an order of charges or orbitals that would open a gap can be missed."]}, "run_times": {"this_property": ["r²SCAN single point with force-theorem magnetic anisotropy, 2 runs (14 atoms, 7×7×7 k-mesh, spin-polarised): 42 s and 1.9 min (14×14×14 k-mesh for the non-self-consistent bands) on 16 vCPUs (Intel Xeon).", "pymatgen, Ewald sums of magnetic dipoles: 1 s on 4 vCPUs (Intel Xeon).", "Together these used 42 vCPU-minutes."]}}